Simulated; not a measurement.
{"formula": "Li2CO3", "space_group": "C2/c", "property": "relaxed structure and ground state", "method": {"name": "optB88-vdW", "program": "VASP 6.6.1", "in_general": "The crystal is relaxed with density functional theory in VASP, a plane-wave PAW code, using optB88-vdW, a nonlocal van der Waals functional, with spin. DFT starts from a learned potential's guess (PET-MAD or PET-OMat) where that lies near the starting structure, and from the starting structure too where the guess goes far. A few collinear magnetic orders are tried wherever a moment survives, and the relaxation keeps the starting symmetry unless such an order lowers it. All this is at 0 K, for perfectly ordered crystals, without zero-point energy, spin–orbit coupling or a Hubbard U. VASP gives the energies, forces and stresses, and our own optimiser moves the atoms and the cell, with the stress corrected for the finite cutoff."}, "values": {"volume_Å3_per_atom": 9.73, "density_g_per_cm3": 2.1, "formation_energy_eV_per_atom": -2.07, "band_gap_eV": 5.08, "least_direct_gap_eV": 5.21, "magnetic_order": "none"}, "structure": {"cell": {"a": 8.379, "b": 4.993, "c": 6.139, "beta": 114.64}, "sites": [["Li", "8f", 0.1967, 0.0534, 0.3349], ["C", "4e", 0, 0.5669, 0.25], ["O", "4e", 0, 0.8237, 0.25], ["O", "8f", 0.147, 0.4357, 0.3119]], "relaxed_in": "optB88-vdW", "starting_structure": "a measured one from the Crystallography Open Database", "before_relaxation": {"space_group": "C2/c", "cell": {"a": 8.353, "b": 4.974, "c": 6.189, "beta": 114.68}, "sites": [["Li", "8f", 0.1955, 0.0557, 0.3312], ["C", "4e", 0, 0.5676, 0.25], ["O", "4e", 0, 0.8231, 0.25], ["O", "8f", 0.1468, 0.4366, 0.3136]]}}, "measured": ["Measured at an unlisted temperature: a = 8.353 Å, b = 4.974 Å, c = 6.189 Å and β = 114.68° (Idemoto et al., Journal of Physics and Chemistry of Solids, 1998; COD 9009642). The relaxed volume is 0.1% smaller. In the measured cell, the relaxed fractional coordinates put every atom within 0.03 Å of its measured place."], "notes_on_the_results": {"notes": ["Relaxed Li₂CO₃: space group C2/c, 12 atoms in the primitive cell, 9.73 Å³ per atom, 2.10 g/cm³", "Neighbours: Li has 4 O at 1.89 to 2.01 Å [LiO₄ tetrahedron, angles 94 to 116°]. C has 3 O (1 at 1.28 and 2 at 1.30 Å). O1 has 1 C at 1.28 Å and 2 Li at 1.89 Å. O2 has 1 C at 1.30 Å and 3 Li (1 at 1.95, 1 at 1.96 and 1 at 2.01 Å). The shortest Li–Li distance is 2.69 Å.", "Formation energy: −2.070 eV per atom, from bcc Li (space group Im-3m), graphite (space group P6_3/mmc) and O₂ molecules.", "Magnetism: no moments survive from a start with parallel spins.", "Band gap (optB88-vdW): 5.08 eV, indirect, from a point near k = (0, 0.67, 0) to Γ. The least direct gap is 5.21 eV, at a point near k = (0.28, 0, −0.14). Here k is in the reciprocal axes of the conventional cell."]}, "run_times": {"this_calculation": ["VASP, optB88-vdW single point, 2 runs (12 atoms): 45 s (45 k-points, spin-polarised, light settings) and 56 s (180 k-points) on 16 vCPUs (AMD EPYC).", "The learned potential PET-OMat, finite-difference Hessian to precondition DFT's relaxation (12 atoms): 8 s on 4 vCPUs (Intel Xeon).", "VASP, optB88-vdW relaxation (12 atoms, 45 k-points, 3 steps): 50 s on 16 vCPUs (Intel Xeon).", "VASP, optB88-vdW single point with band energies (12 atoms, 72 k-points, bands at 183 k-points): 96 s on 16 vCPUs (AMD EPYC).", "Together these used 66 vCPU-minutes."]}}